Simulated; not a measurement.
{"formula": "BaTi4O9", "space_group": "Pmmn", "property": "band gap under pressure", "method": {"name": "r²SCAN, from cells of slightly less and more volume with the shape and atoms relaxed, at 0 K", "program": "dft", "known_error": "In our tests of r²SCAN on nine mostly stiff crystals without moments, the gap's dE/d ln V was on average 1.0 eV from the measured one and its dE/dP 7 meV per GPa, though a soft crystal's error per GPa can be many times that."}, "notes": ["The remaining notes are on the crystal's structure and ground state.", "In a wide-gap oxide of Ti, V, Nb, Ta, Mo or W, the gap in r²SCAN is typically 0 to 15% below the measured edge of absorption, by our tests."], "structure": {"origin_choice": 2, "cell": {"a": 3.786, "b": 14.571, "c": 6.324}, "sites": [["Ba", "2a", 0.25, 0.25, 0.2117], ["Ti", "4e", 0.25, 0.538, 0.695], ["Ti", "4e", 0.25, 0.6284, 0.248], ["O", "2b", 0.25, 0.75, 0.1604], ["O", "4e", 0.25, 0.0104, 0.3485], ["O", "4e", 0.25, 0.0993, 0.7594], ["O", "4e", 0.25, 0.5957, 0.9378], ["O", "4e", 0.25, 0.6511, 0.543]], "relaxed_in": "r²SCAN", "starting_structure": "a calculated one from the Materials Project"}, "values": {"gap_slope_with_pressure_meV_per_GPa": 12.5, "gap_slope_with_log_volume_eV": -1.9, "least_direct_gap_slope_with_log_volume_eV": -2.6, "hydrostatic_bulk_modulus_GPa": 152}, "ground_state": {"method": "r²SCAN", "program": "dft", "energy_above_hull_meV_per_atom": 9, "band_gap_eV": 3.23, "magnetic_order": "none"}, "notes_on_the_results": {"notes": ["With 2% less and more volume (steps of 0.02 in ln V), and the shape and atoms relaxed, the pressure changes by +3.17 and −2.92 GPa, which is a bulk modulus of 152 GPa. Each 1% of volume changes a by 0.21%, b by 0.38% and c by 0.42%.", "The r²SCAN gap changes by +38 meV when squeezed and by −38 meV when stretched, so dE/d ln V is −1.90 eV and dE/dP is 12.5 meV per GPa.", "The least direct gap changes by +54 meV when squeezed and by −50 meV when stretched, so its dE/d ln V is −2.60 eV and its dE/dP is 17.1 meV per GPa."]}, "run_times": {"this_property": ["r²SCAN relaxation in a fixed cell, 6 runs (28 atoms, 112 k-points): from 28 s (4 steps) to 3.1 min (9 steps) on 16 vCPUs (AMD EPYC), summing to 8.9 min.", "r²SCAN single point with band energies, 3 runs (28 atoms, 24 k-points, bands at 37 k-points): 8 to 23 s each on 16 vCPUs (AMD EPYC), summing to 39 s.", "Together these used 2.6 vCPU-hours."]}}